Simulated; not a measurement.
{"property": "adsorption energy", "adsorbate": "HNMe2", "adsorbate_name": "dimethylamine", "adsorbate_formula": "C2H7N", "surface": "bare NiAl(110)", "series": ["Adsorption of ammonia and the methylamines on bare NiAl(110), changing the number of methyl groups", "Adsorption of the secondary amines on bare NiAl(110), changing the alkyl groups", "Adsorption of HNMe2 on bare silicides and aluminides, changing the compound"], "definition": "The energy of the slab with one adsorbate, less those of the relaxed clean slab and the free adsorbate, so that a negative one means binding. It has no zero-point, thermal or spin–orbit term.", "method": "Plane-wave PAW DFT, with a dipole correction and Gaussian smearing of 0.2 eV, extrapolated to none. r²SCAN+rVV10 relaxed the slabs at a cutoff of 570 eV with a shifted 2×2 mesh, and their energies are single points with a Γ-centred 3×3 mesh. rev-vdW-DF2 and vdW-DF2 each relaxed the lowest structure and its references again, with no search of its own (so a looser form may be lower in it) and with the slab scaled to its own lattice, at 510 eV (570 for vdW-DF2). The free adsorbate is in a box, at Γ with 0.01 eV of smearing, relaxed from a conformer that the learned potential OrbMol chose. The DFT code's cutoffs are the middle of a smooth edge, and its single points have its search for lower electronic states. The slab's runs have no spin.", "slab": "The slab was cut from the bulk crystal, with 4 atomic layers. The lowest 2 are held at the bulk's places. Its cell has 32 Ni and 32 Al, and one adsorbate on one side, which is 1.08 per nm².", "search": "The learned potential PET-MAD with D3 and another learned potential proposed poses from 240 starts and 48 further moves. DFT took a few steps in 10 trials, and went on to relax 5. The search was for the whole molecule, and didn't look for its reactions, whose products may lie much lower. Starts were put in contact, so a barrier may lie between the gas and a structure here.", "known_errors": "Against 16 measured energies of NH₃ and small organic molecules on Cu, Ag, Au and Pt, r²SCAN+rVV10 failed our check. It missed them by 0.22 eV on average (31% of their mean), always binding too strongly, and changes between like cases by 0.22 eV (42%). The other methods' errors in the energies were 11% in rev-vdW-DF2, 34% in vdW-DF2 and 55% in RPBE (4 cases). Against the RPA on its own structures, on Cu, Ru, Mo and TiN, r²SCAN+rVV10 bound molecules more strongly by 0.42 eV on average (44%, in 38 cases), and atoms and radicals by 0.45 eV (12%, in 17). rev-vdW-DF2 did so by 21% and 13%. In 70 random cases, two searches that were at least as thorough as this one differed by over 0.05 eV in five (by up to 1.2 eV, or about 50%), and in a sixth only one of them found a minimum with the molecule whole. So a lower structure is missed in a few per cent or more. In 25 cases, 1.3 to 2 times the area moved the energy by 0.02 eV on average (1%), and 0.19 at most. On ten metallic faces two more held layers moved CO's and O's energies by 0.06 eV on average (2%), and by 0.13 at most.", "adsorption_energy_eV": {"r²SCAN+rVV10": -1.21, "rev-vdW-DF2": -1.11, "vdW-DF2": -0.83}, "agreement": "The 3 functionals agree on the sign. They span 0.38 eV, or 31% of r²SCAN+rVV10's value.", "log10_of_the_desorption_rate_per_s": {"about": "Only an estimate, which takes the binding energy for the barrier. Its prefactor of 1e16 per second is assumed, and could be off by two or three powers of ten. Each 0.1 eV of error in the energy is about another, and r²SCAN+rVV10 mostly binds too strongly, so the true rate is probably higher, and may lie outside the range. A reaction may come first.", "150 °C": {"r²SCAN+rVV10": 2, "range_over_the_functionals": [2, 6]}, "300 °C": {"r²SCAN+rVV10": 5, "range_over_the_functionals": [5, 9]}}, "in_r²SCAN+rVV10": {"geometry": {"about": "A bond here is a distance within 0.4 Å of the sum of two covalent radii, or 0.3 Å with H.", "binding": "Its N is bonded to 1 Al of the surface.", "bonds_to_the_surface": {"adsorbate N (which had bonds to 2 C and 1 H) to surface Al": {"ang": [2.11], "bond_index_ICOBI": [0.4]}}, "height_of_its_lowest_N_over_the_outermost_Al_and_Ni_ang": 2.44, "its_most_changed_bonds_free_and_adsorbed_ang": {"C–N": [[1.452, 1.476], [1.452, 1.476]], "C–H": [[1.103, 1.093], [1.103, 1.093], [1.092, 1.09], [1.092, 1.091]], "N–H": [[1.012, 1.022]]}, "angles_free_and_adsorbed_deg": {"at its bonded N": [[109.4, 109.4, 112.1], [107.6, 108.5, 110.6]]}, "largest_move_in_the_slab_but_for_H_ang": {"Al": 0.24}, "shortest_distance_to_its_periodic_images_ang": 5.72}, "parts_of_the_energy_eV": {"straining_the_slab": 0.13, "straining_the_adsorbate": 0.04, "between_its_periodic_images_without_the_slab": 0.0, "joining_the_two_in_those_shapes": -1.38}, "rVV10's_term_within_the_whole_eV": -0.28, "bader_charges_e": {"net_on_the_adsorbate's_atoms": -0.08, "at_its_closest_bonds_before_and_after": {"adsorbate N (which had bonds to 2 C and 1 H)": [-1.03, -1.23], "surface Al": [1.51, 1.81]}}, "dipole_of_the_free_adsorbate_debye": 0.97, "work_function_clean_and_covered_eV": [4.87, 3.64], "other_relaxed_structures": [{"binding": "No atom of it is within bonding distance of the surface, and it has no ordinary hydrogen bond.", "energy_from_the_same_zero_eV": -0.39}], "structure": {"about": "In Å, from the slab's nearest atom, with z along the outward normal.", "cell_ang": [[11.43, 0.0, 0.0], [-5.715, 8.082, 0.0], [0.0, 0.0, 27.0]], "adsorbate": ["C -0.52 1.11 2.79", "N -0.14 -0.14 2.10", "C 1.01 -0.77 2.78", "H -1.41 1.53 2.31", "H -0.71 0.93 3.85", "H 0.30 1.83 2.67", "H -0.93 -0.79 2.16", "H 1.25 -1.71 2.28", "H 0.79 -0.94 3.83", "H 1.87 -0.11 2.69"], "nearest_atoms_of_the_slab": ["Al 0.00 0.00 0.00", "Ni 1.42 -2.03 -0.46", "Ni -1.45 2.01 -0.45", "Ni -1.45 -2.03 -0.45", "Al 2.86 0.00 -0.28", "Al -2.89 -0.01 -0.28", "Ni 1.42 2.02 -0.45", "Al -0.01 -4.04 -0.25", "Al -0.02 4.03 -0.26", "Al 2.84 -4.05 -0.25"]}}, "as_the_other_functionals_relaxed_it": {"rev-vdW-DF2": {"lattice_longer_by_percent": 0.8, "bond_from_its_N_to_Al_ang": 2.13}, "vdW-DF2": {"lattice_longer_by_percent": 2.8, "bond_from_its_N_to_Al_ang": 2.2}}, "orbital_levels_from_the_vacuum_eV": {"about": "An empty level within 1.2 eV of the vacuum is left out.", "r²SCAN+rVV10": {"free_adsorbate": {"highest_filled": -5.28}}}, "runs_below": "They are those on the slab with its adsorbate, and any that ran out of memory. The references' had like inputs, and are left out with their warnings. The first steps were stopped after six on purpose, which the DFT code can call a failure.", "run_times": ["relaxations with a learned potential, and not DFT (74 atoms): 20 s on one shared H100.", "search for poses with the learned potential PET-MAD-S 1.6.0 and D3 (74 atoms): 495 s on 16 vCPUs (Intel Xeon).", "r²SCAN+rVV10 first steps from several poses in the DFT code, 3 runs (74 atoms): 225 to 614 s each on 8 vCPUs (AMD EPYC, Intel Xeon).", "r²SCAN+rVV10 relaxation, 5 runs (74 atoms): 63 to 535 s each on 8 vCPUs (AMD EPYC, Intel Xeon).", "r²SCAN+rVV10 single point, 2 runs (74 atoms): 225 to 422 s each on 8 vCPUs (AMD EPYC).", "rev-vdW-DF2 relaxation (74 atoms): 82 s on 8 vCPUs (AMD EPYC).", "rev-vdW-DF2 single point (74 atoms): 61 s on 8 vCPUs (Intel Xeon).", "vdW-DF2 relaxation (74 atoms): 290 s on 8 vCPUs (AMD EPYC).", "vdW-DF2 single point (74 atoms): 93 s on 8 vCPUs (Intel Xeon)."]}